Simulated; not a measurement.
{"series": "cyclo[C(CHCH)CCCHCH]*, on the clean faces of conductors", "what_changes": "the face", "about": "These values are gathered from the members' own records, and the series may have further members that aren't given here. A pair of members is compared in the methods that have both. The methods disagree on it if two put it in opposite orders, each by more than any stated margin, and it's otherwise too close to tell if one is within that margin. Signs are counted likewise. A percentage is null where the mean size is within the margin. Agreement between methods doesn't show that they're right.", "quantities": [{"quantity": "the energy of 7 CH4(g) → cyclo[C(CHCH)CCCHCH]* + 12 H2(g), in eV", "methods_and_checks": ["Plane-wave PAW DFT. rev-vdW-DF2 made the structures and vibrations, from starts that learned potentials proposed, and r²SCAN+rVV10, optB88-vdW and RPBE are single points on those structures. optB88-vdW is close kin to rev-vdW-DF2, so their agreement shows little, and RPBE has no dispersion, so it binds large fragments too weakly. A star marks what is adsorbed. Each fragment is alone in its cell on a clean face, where a film that grows is crowded and rough. Energies are electronic, with no zero-point energy unless they say so. Against 9 binding energies of H, O and small molecules on Ru, Rh and Ir, derived from measurements, the mean absolute error was 0.33 eV (29% of the mean size) in rev-vdW-DF2, 0.49 (43%) in r²SCAN+rVV10, 0.33 (29%) in optB88-vdW and 0.29 (25%) in RPBE. In rev-vdW-DF2, all of them were too strong. RPBE's error is mostly that of NH₃ and two alkanes, which it binds too weakly or not at all. In rev-vdW-DF2, 7 differences between them of over 0.2 eV (0.61 on average) were 25% off, and 100% had the right sign. So rev-vdW-DF2 missed our pass mark (0.2 eV and 25%, with differences under 50% off and 85% right in sign). Trends between faces are barely tested. No measured case had a halogen, a precursor or a large ligand, or was on Mo or a compound."], "members": [{"member": "NiAl(100)", "rev-vdW-DF2": 6.71, "r²SCAN+rVV10": 7.78, "optB88-vdW": 6.49, "RPBE": 8.48}, {"member": "NiSi₂(111)", "rev-vdW-DF2": 8.67, "r²SCAN+rVV10": 9.69, "optB88-vdW": 8.58, "RPBE": 10.59}, {"member": "Ru(10-15)", "rev-vdW-DF2": 6.16, "r²SCAN+rVV10": 6.91, "optB88-vdW": 6.46, "RPBE": 9.0}], "agreement": {"margin": 0.05, "all methods but RPBE": {"on_each_member's_sign": {"agree": 3, "disagree": 0}, "on_each_pair's_order": {"agree": 2, "disagree": 0, "too_close_to_tell": 1}}, "all methods": {"on_each_member's_sign": {"agree": 3, "disagree": 0}, "on_each_pair's_order": {"agree": 2, "disagree": 1}}, "r²SCAN+rVV10 against rev-vdW-DF2": {"on_each_member's_sign": {"agree": 3, "disagree": 0}, "on_each_pair's_order": {"agree": 3, "disagree": 0}, "mean_difference": 0.947, "mean_absolute_difference_as_percent_of_the_mean_size": 13.2, "mean_absolute_difference_in_changes_between_members_as_percent_of_their_mean_size": 12.7}, "optB88-vdW against rev-vdW-DF2": {"on_each_member's_sign": {"agree": 3, "disagree": 0}, "on_each_pair's_order": {"agree": 2, "disagree": 0, "too_close_to_tell": 1}, "mean_difference": -0.00333, "mean_absolute_difference_as_percent_of_the_mean_size": 2.8, "mean_absolute_difference_in_changes_between_members_as_percent_of_their_mean_size": 20.7}, "RPBE against rev-vdW-DF2": {"on_each_member's_sign": {"agree": 3, "disagree": 0}, "on_each_pair's_order": {"agree": 2, "disagree": 1}, "mean_difference": 2.18, "mean_absolute_difference_as_percent_of_the_mean_size": 30.3, "mean_absolute_difference_in_changes_between_members_as_percent_of_their_mean_size": 42.6}}}]}